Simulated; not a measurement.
{"formula": "LaMg8Ir4", "space_group": "I4/mmm", "property": "Mössbauer parameters", "of": {"nucleus": "193Ir"}, "method": {"name": "r²SCAN", "program": "dft", "known_error": "These runs use's own PAW data, which differ from the ground state's."}, "notes": ["Spin–orbit coupling is left out, which can move the gradients at and beside Ir. In our tests it moved some heavy elements' by next to nothing, and Bi's in Bi₂Se₃ by over half."], "values": {"sites": {"Ir": {"isomer_shift_mm_per_s": 0.4, "quadrupole_splitting_mm_per_s": -6.39, "Vzz_1e21_V_per_m2": -41.4, "asymmetry": 0.08, "Vzz_axis": "along c (towards a neighbouring Ir)"}}}, "structure": {"cell": {"a": 9.179, "c": 5.712}, "sites": [["La", "2a", 0, 0, 0], ["Mg", "8i", 0.3338, 0, 0], ["Mg", "8j", 0.2743, 0.5, 0], ["Ir", "8f", 0.25, 0.25, 0.25]], "relaxed_in": "r²SCAN", "starting_structure": "a calculated one from the Alexandria database"}, "ground_state": {"method": "r²SCAN", "program": "dft", "energy_above_hull_meV_per_atom": 86, "magnetic_order": "none"}, "notes_on_the_results": {"notes": ["The parameters are for atoms at rest. Velocities are for the γ ray of 73 keV. The splitting has the sign of eQVzz, for the ground level's tabulated quadrupole moment Q of +751 mb (Stone, IAEA, INDC(NDS)-0833, 2021).", "By Löwdin's projections in the DFT code, Ir's d orbitals hold 8.58 electrons, and dxy + dx²−y² − (dxz + dyz)/2 − dz² is +0.11, with z along the axis of Vzz. These counts move charge from anions to cations, so they compare only between sites with like neighbours, and to about 0.03 electron. A positive imbalance makes Vzz more positive, but uneven p orbitals, which aren't counted, often outweigh it.", "The isomer shift is against Ir metal, from the density at the nucleus by a straight line that is fitted to the measured shifts of 7 sites. So few sites make the known error itself unsure, and five of them are complex ions, which we calculated in salts of our own choice.", "The remaining notes are on the crystal's structure and ground state.", "Spin–orbit coupling takes the ground state's density of states at the Fermi level from 0.46 to 0.57 per eV per atom."]}, "run_times": {"this_property": ["r²SCAN single point with electric field gradients (13 atoms, 768 k-points): 75 s on 4 vCPUs (Intel Xeon).", "r²SCAN single point with electric field gradients on a coarser k-mesh as a check (13 atoms, 360 k-points): 55 s on 4 vCPUs (Intel Xeon).", "r²SCAN single point (13 atoms, 360 k-points): 47 s on 4 vCPUs (Intel Xeon).", "Together these used 12 vCPU-minutes."]}}